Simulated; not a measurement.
{"formula": "Nb5Mo4Zn", "space_group": "P4/mmm", "property": "Bader charges", "method": {"name": "r²SCAN, with Bader's analysis of the density", "program": "our DFT code", "known_error": "In our tests on over 100 crystals, our DFT code's and VASP's mean charges of an element differed by 0.01 e in the median, and by about 0.3 e at most, in perchlorates, where our DFT code's match a calculation with all the electrons."}, "notes": ["A Bader charge is not an oxidation state: in a salt it's usually smaller, and in an alloy it also counts how the atoms share the space.", "Our own script averages the atoms' charges, and gives any maximum of the density on a bond between two like atoms of a non-metal or metalloid to those atoms.", "Electrons between the atoms, as in an electride, count as an atom's unless the density has a maximum there."], "values": {"mean_charges_e": {"Nb": 0.61, "Mo": -0.59, "Zn": -0.69}, "mean_basin_volumes_Å3": {"Nb": 15.3, "Mo": 18.4, "Zn": 15.5}}, "structure": {"cell": {"a": 3.248, "c": 15.694}, "sites": [["Nb", "1a", 0, 0, 0], ["Nb", "2g", 0, 0, 0.2037], ["Nb", "2g", 0, 0, 0.4026], ["Mo", "2h", 0.5, 0.5, 0.1018], ["Mo", "2h", 0.5, 0.5, 0.3067], ["Zn", "1d", 0.5, 0.5, 0.5]], "relaxed_in": "r²SCAN", "starting_structure": "a calculated one from the Alexandria database"}, "ground_state": {"method": "r²SCAN", "program": "our DFT code", "energy_above_hull_meV_per_atom": 35, "magnetic_order": "none"}, "run_times": {"this_property": ["Our DFT code, r²SCAN single point with Bader charges (10 atoms, 512 k-points): 33 s on 4 vCPUs (AMD EPYC)."]}}